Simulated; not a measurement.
{"material": "amorphous Si₆₉Zn₃₁ oxide", "nominal_atomic_percent": {"O": 62.83, "Si": 25.65, "Zn": 11.52}, "how_its_cells_were_made": "The learned potential PET-MAD-S 1.6 cooled 6 melts of about 101 atoms (starting temperature 3900 to 4500 K) at 85 to 99 K/ps, with its pressure corrected to DFT's, to 45% of their starting temperature, and then to 300 K in a few ps. VASP, in r²SCAN+rVV10 without spin, then relaxed each glass's atoms and volume at 0 K. Springs kept the hot anions from pairing. So fast a quench leaves more disorder than a real glass has, and the composition may really crystallise or unmix.", "cell": "Number 5 of 6. One cell's values scatter about the glass's.", "atoms_in_the_cell": {"O": 63, "Si": 26, "Zn": 11}, "structure": {"method": "A learned potential's quench, last relaxed in r²SCAN+rVV10 by our DFT code.", "cubic_cell_side_angstrom": 11.148, "positions_angstrom": {"O": [[3.09, 3.68, 3.26], [3.25, 9.62, 2.27], [2.26, 4.11, 7.76], [7.42, 1.36, 1.83], [11.05, 0.9, 7.27], [2.53, 2.07, 9.41], [10.86, 2.38, 5.07], [10.12, 3.38, 7.39], [4.76, 5.53, 6.22], [8.77, 0.17, 3.82], [11.07, 6.75, 2.87], [4.75, 1.28, 10.61], [7.35, 5.66, 7.06], [2.02, 10.04, 6.95], [3.05, 2.69, 0.81], [9.17, 10.01, 6.05], [6.0, 1.22, 8.21], [0.1, 3.86, 10.21], [9.75, 2.27, 2.64], [6.76, 11.05, 5.53], [9.83, 8.69, 1.99], [0.78, 10.4, 2.2], [8.7, 1.48, 6.17], [4.34, 7.35, 3.2], [4.66, 3.46, 8.48], [11.15, 9.67, 10.97], [0.06, 7.87, 9.07], [1.19, 7.51, 0.48], [3.89, 6.01, 9.65], [10.43, 5.86, 0.53], [2.96, 7.51, 7.16], [9.26, 7.68, 7.23], [6.73, 5.29, 4.54], [7.03, 8.49, 5.84], [4.18, 10.62, 8.96], [9.7, 5.74, 9.06], [2.45, 8.64, 9.89], [8.68, 4.15, 10.89], [7.26, 3.41, 8.87], [2.77, 1.02, 2.81], [7.34, 8.58, 2.67], [5.67, 7.86, 9.14], [9.19, 4.29, 4.25], [0.46, 3.95, 3.18], [9.59, 0.04, 1.29], [6.31, 3.35, 6.43], [6.58, 5.56, 10.19], [2.04, 5.75, 4.42], [8.37, 6.26, 2.64], [5.15, 9.64, 4.11], [6.3, 3.21, 0.23], [7.25, 3.89, 2.48], [2.71, 8.64, 4.72], [9.22, 7.86, 4.52], [2.45, 0.22, 0.33], [0.56, 8.26, 6.01], [1.85, 5.46, 1.7], [3.34, 1.83, 6.84], [8.69, 8.06, 9.85], [6.68, 10.69, 10.13], [5.11, 2.3, 2.45], [4.76, 9.63, 6.66], [4.99, 7.12, 0.48]], "Si": [[6.04, 2.79, 7.93], [3.5, 2.41, 2.34], [2.15, 8.58, 6.28], [8.75, 7.85, 2.91], [3.17, 1.54, 10.81], [10.34, 3.21, 3.8], [6.3, 4.98, 6.09], [10.07, 4.86, 10.48], [8.86, 0.95, 2.39], [5.9, 9.67, 5.56], [7.91, 4.95, 3.48], [10.21, 2.0, 6.51], [3.84, 8.86, 3.58], [2.3, 10.9, 1.89], [9.65, 7.4, 8.81], [5.35, 6.59, 10.1], [5.45, 0.3, 9.5], [6.5, 2.67, 1.75], [3.2, 2.8, 8.07], [0.91, 8.52, 10.29], [7.17, 4.08, 10.37], [0.5, 6.36, 1.45], [10.61, 9.95, 1.33], [8.64, 8.42, 5.93], [8.33, 0.15, 5.37], [1.86, 4.72, 3.18]], "Zn": [[3.89, 6.21, 4.71], [5.93, 7.64, 2.02], [0.11, 10.29, 6.71], [3.09, 7.17, 0.01], [0.59, 3.6, 8.47], [4.0, 8.74, 8.5], [8.7, 4.57, 7.65], [0.52, 7.16, 4.53], [3.44, 5.71, 7.77], [3.62, 0.03, 7.13], [7.14, 9.0, 9.7]]}}, "density": {"method": "The volume that VASP's r²SCAN+rVV10 gave after the learned potential's quench.", "known_error": "It was 4% from the measured density (root mean square) in 45 oxide glasses and dense films.", "g_per_cm3": 2.95}, "thermal_conductivity": {"method": "Calculated by the harmonic theory of Allen and Feldman, in r²SCAN+rVV10 without spin, by our plane-wave PAW DFT code. That relaxed the cell's atoms again at its volume, to 0.003 eV/Å, and found its force constants by perturbation theory, at 500 eV and Γ. They were interpolated to 4×4×4 wavevectors, with the long-ranged forces of the Born charges. A mode's diffusivity sums its couplings to the others by the heat flux, and we gave that sum's delta function a Gaussian's standard deviation of 1.4 meV, which is four spacings of the lower half of the modes. The modes have Bose–Einstein statistics, and the structure is frozen at every temperature. Anharmonicity, the long free paths of sound waves, any electrons' heat and a film's interfaces are left out.", "known_error": "It usually reads low, and it failed its check on films. For about 55 bulk oxide glasses at room temperature, it gave a median 0.8 of the measured value, and 0.65 to 1.1 for eight in ten. About a quarter of those were measured as diffusivities, which we multiplied by our own heat capacities. For 19 oxide and nitride films the median was 0.8 too, but that range was 0.5 to 1.6, and it predicted the changes between one laboratory's films no better than assuming none. In–Zn and In–Ga–Zn oxides read 0.45 to 0.75, and no oxide of Hf or Zr could be checked. Other temperatures are nearly unchecked, and the cold values can be much lower still, as Si₃N₄'s was at 100 K.", "at_300_k_w_per_m_k": 0.748, "along_x_y_and_z_at_300_k_w_per_m_k": [0.84, 0.757, 0.646], "by_temperature_w_per_m_k": {"100 K": 0.401, "150 K": 0.536, "200 K": 0.629, "250 K": 0.697, "300 K": 0.748, "400 K": 0.819, "500 K": 0.863, "600 K": 0.892}}, "dielectric_response": {"method": "Perturbation theory in r²SCAN+rVV10 by our DFT code, on a shifted 2×2×2 mesh, with the ions' part from the harmonic modes at Γ. One soft mode can dominate that part in a cell.", "known_error": "These weren't themselves checked against measurements. In 356 oxide cells both constants were a median 2% above those of a method in VASP, whose static constant erred by about 25% against measured oxides. That one was 1.6 to 1.8 times too high for five of nine films with much La or Zr, and only 0.4 to 0.6 of the four highest measured constants, those of Nb₂O₅, SrTa₂O₆, LaLuO₃ and a bismuth borate.", "electronic_dielectric_constant": 2.47, "static_dielectric_constant": 5.58, "mean_born_charges_e": {"O": -1.67, "Si": 3.2, "Zn": 1.98}}, "run_times": ["r²SCAN+rVV10 relaxation, perturbation theory with a field and Allen–Feldman sums in our DFT code (100 atoms): 468 s on 16 vCPUs (AMD EPYC)."]}